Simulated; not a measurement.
{"formula": "Nb5Si3", "space_group": "I4/mcm", "property": "phonon spectrum", "method": {"name": "harmonic phonons by finite displacements in r²SCAN", "program": "The DFT code for the forces and phonopy 4.13 for the interpolation, with our own scripts for the force constants and sums", "known_error": "In our tests on crystals that r²SCAN makes metals without moments, the entropy at 298 K was typically 2% from the measured one and at worst 13% too low (13 crystals), the highest optical frequency at Γ, without any longitudinal shift, typically 4% and at worst 14% (14), and the zone's boundary wasn't tested."}, "notes": ["The force constants are from frozen waves at 4 distinct wavevectors, on a superlattice that is at least 13 Å across.", "The electrons are smeared by 0.15 eV, which weakens any anomaly that comes from the Fermi surface.", "The sums over the modes are given whether or not the crystal survives to each temperature, and leave out anharmonicity, thermal expansion and the electrons' part.", "The k-points can move a metal's low modes far: in our tests a denser mesh raised one by half in one metal, and made a large imaginary one real in another.", "An instability that the Fermi surface causes between the calculated wavevectors could be missed, as could a weak one to a uniform strain.", "The Debye temperature is that of a Debye spectrum with the same mean frequency, and can lie far from the usual one, which rests on the sound waves.", "The dispersion's lines are in the reciprocal axes of the conventional cell, and run from Γ up to the wave that doubles the primitive cell. A point with * is interpolated, which is least sure for the lowest branches, and can make a real mode imaginary.", "Wavevectors q are in the reciprocal axes of the conventional cell."], "caution": "The crystal's structure or ground state is in some doubt; see the notes after the results.", "structure": {"cell": {"a": 6.586, "c": 11.882}, "sites": [["Nb", "4c", 0, 0, 0], ["Nb", "16l", 0.1664, 0.6664, 0.1487], ["Si", "4a", 0, 0, 0.25], ["Si", "8h", 0.3713, 0.8713, 0]], "relaxed_in": "r²SCAN", "starting_structure": "a measured one from the Crystallography Open Database"}, "values": {"has_imaginary_modes": false, "highest_frequency_cm-1": 478, "optical_frequencies_at_gamma_cm-1": [150, 152, 156, 156, 161, 161, 168, 168, 171, 172, 172, 172, 177, 180, 185, 187, 194, 195, 200, 221, 221, 227, 228, 228, 234, 239, 239, 294, 299, 342, 342, 343, 343, 359, 359, 366, 366, 388, 390, 393, 404, 441, 441, 468, 475], "frequencies_at_zone_boundary_cm-1": {"q = (0, 0, 1)": [108, 108, 122, 122, 139, 139, 146, 156, 163, 166, 166, 167, 167, 180, 182, 186, 186, 189, 189, 189, 189, 199, 199, 201, 214, 214, 237, 237, 239, 239, 299, 305, 343, 343, 348, 348, 359, 359, 368, 368, 383, 387, 390, 402, 440, 440, 468, 475], "q = (1/2, 0, 1/2)": [110, 110, 117, 117, 151, 151, 160, 160, 166, 166, 168, 168, 169, 169, 178, 178, 185, 185, 189, 189, 199, 199, 205, 205, 221, 221, 228, 228, 236, 236, 298, 298, 343, 343, 346, 346, 357, 357, 360, 360, 388, 388, 412, 412, 426, 426, 477, 477], "q = (1/2, 1/2, 0)": [126, 126, 132, 136, 140, 148, 149, 150, 162, 164, 165, 170, 173, 178, 181, 183, 185, 186, 186, 190, 194, 196, 199, 199, 204, 220, 221, 237, 252, 253, 296, 301, 342, 343, 346, 348, 350, 352, 360, 363, 385, 387, 409, 413, 423, 425, 476, 478]}, "dispersion_cm-1": {"(ζ, 0, 0)": {"ζ = 0": [0, 0, 0, 150, 152, 156, 156, 161, 161, 168, 168, 171, 172, 172, 172, 177, 180, 185, 187, 194, 195, 200, 221, 221, 227, 228, 228, 234, 239, 239, 294, 299, 342, 342, 343, 343, 359, 359, 366, 366, 388, 390, 393, 404, 441, 441, 468, 475], "ζ = 1/2*": [103, 105, 122, 143, 144, 150, 152, 158, 161, 161, 165, 169, 173, 174, 175, 178, 182, 185, 188, 191, 192, 199, 213, 217, 220, 221, 222, 224, 237, 237, 296, 300, 342, 345, 345, 346, 356, 357, 358, 362, 387, 389, 412, 412, 426, 426, 476, 477], "ζ = 1": [108, 108, 122, 122, 139, 139, 146, 156, 163, 166, 166, 167, 167, 180, 182, 186, 186, 189, 189, 189, 189, 199, 199, 201, 214, 214, 237, 237, 239, 239, 299, 305, 343, 343, 348, 348, 359, 359, 368, 368, 383, 387, 390, 402, 440, 440, 468, 475]}, "(ζ, ζ, 0)": {"ζ = 0": [0, 0, 0, 150, 152, 156, 156, 161, 161, 168, 168, 171, 172, 172, 172, 177, 180, 185, 187, 194, 195, 200, 221, 221, 227, 228, 228, 234, 239, 239, 294, 299, 342, 342, 343, 343, 359, 359, 366, 366, 388, 390, 393, 404, 441, 441, 468, 475], "ζ = 1/4*": [79, 82, 122, 134, 148, 155, 157, 158, 158, 160, 166, 168, 174, 175, 180, 181, 184, 184, 185, 191, 192, 196, 209, 215, 217, 220, 227, 230, 241, 247, 294, 301, 342, 343, 344, 346, 356, 359, 360, 360, 388, 390, 402, 415, 424, 435, 473, 478], "ζ = 1/2": [126, 126, 132, 136, 140, 148, 149, 150, 162, 164, 165, 170, 173, 178, 181, 183, 185, 186, 186, 190, 194, 196, 199, 199, 204, 220, 221, 237, 252, 253, 296, 301, 342, 343, 346, 348, 350, 352, 360, 363, 385, 387, 409, 413, 423, 425, 476, 478]}, "(0, 0, ζ)": {"ζ = 0": [0, 0, 0, 150, 152, 156, 156, 161, 161, 168, 168, 171, 172, 172, 172, 177, 180, 185, 187, 194, 195, 200, 221, 221, 227, 228, 228, 234, 239, 239, 294, 299, 342, 342, 343, 343, 359, 359, 366, 366, 388, 390, 393, 404, 441, 441, 468, 475], "ζ = 1/2*": [58, 58, 95, 144, 144, 149, 157, 157, 157, 165, 165, 169, 173, 177, 179, 179, 179, 181, 189, 193, 196, 203, 210, 210, 222, 226, 234, 234, 239, 239, 296, 302, 343, 343, 345, 345, 359, 359, 367, 367, 388, 388, 390, 403, 441, 441, 468, 475], "ζ = 1": [108, 108, 122, 122, 139, 139, 146, 156, 163, 166, 166, 167, 167, 180, 182, 186, 186, 189, 189, 189, 189, 199, 199, 201, 214, 214, 237, 237, 239, 239, 299, 305, 343, 343, 348, 348, 359, 359, 368, 368, 383, 387, 390, 402, 440, 440, 468, 475]}}, "density_of_states": {"bin_width_cm-1": 25, "percent_of_modes": [0, 0, 1, 1, 3, 7, 16, 18, 9, 8, 0, 3, 1, 8, 8, 5, 5, 3, 1, 3]}, "mean_frequency_cm-1": 253, "mean_frequency_by_element_cm-1": {"Nb": 192, "Si": 355}, "debye_temperature_of_the_mean_frequency_K": 486, "widest_gap_cm-1": 41, "branch_groups": [{"branches": 30, "range_cm-1": [0, 253], "kinetic_energy_percent": {"Nb": 93}}, {"branches": 2, "range_cm-1": [294, 305], "kinetic_energy_percent": {"Si": 86, "Nb": 14}}, {"branches": 8, "range_cm-1": [342, 368], "kinetic_energy_percent": {"Si": 89, "Nb": 11}}, {"branches": 6, "range_cm-1": [383, 441], "kinetic_energy_percent": {"Si": 86, "Nb": 14}}, {"branches": 2, "range_cm-1": [468, 478], "kinetic_energy_percent": {"Si": 95}}], "zero_point_energy_meV_per_atom": 47.1, "vibrational_free_energy_meV_per_atom": {"50 K": 47, "100 K": 45, "200 K": 34, "298 K": 14, "600 K": -88, "1000 K": -282}, "vibrational_entropy_J_per_K_mol_atoms": {"50 K": 0.9, "100 K": 5.4, "200 K": 15.7, "298 K": 23.8, "600 K": 40.0, "1000 K": 52.5}, "isochoric_heat_capacity_J_per_K_mol_atoms": {"50 K": 2.9, "100 K": 10.6, "200 K": 18.8, "298 K": 21.8, "600 K": 24.1, "1000 K": 24.6}, "isochoric_specific_heat_at_298_K_J_per_g_K": 0.317, "mean_on_site_force_constant_N_per_m": {"Nb": 224, "Si": 220}, "rms_displacement_along_one_axis_at_298_K_Å": {"Nb": 0.055, "Si": 0.06}, "rms_displacement_along_one_axis_at_0_K_Å": {"Nb": 0.032, "Si": 0.043}, "rms_displacement_by_axis_at_298_K_Å": {"Nb": {"c": 0.055, "perpendicular to c": 0.054}, "Si": {"c": 0.064, "perpendicular to c": 0.057}}}, "measured": ["Measured: heat capacity 181.4 J/(mol K) (298.15 K).", "Measured: heat capacity 43.349 cal/(mol K), or 22.672 J/(K·mol of atoms) (298 K)."], "ground_state": {"method": "r²SCAN", "program": "dft", "energy_above_hull_meV_per_atom": 0, "magnetic_order": "none"}, "notes_on_the_results": {"notes": ["The zone's boundary is listed only where a wave doubles the cell. The softest mode there has 86% of its kinetic energy on Nb and 14% on Si, and moves the atoms mostly perpendicular to c.", "The remaining notes are on the crystal's structure and ground state.", "Learned potentials relaxed some other structures of this formula and put them higher, and DFT didn't calculate them, so one may still be lower."]}, "run_times": {"this_property": ["r²SCAN single point (16 atoms, 6×6×6 k-mesh): 11 s on 4 vCPUs (AMD EPYC).", "r²SCAN single point, 35 runs: from 14 s (16 atoms, 6×6×6 k-mesh) to 1.9 min (32 atoms, 108 k-points) on 16 vCPUs, summing to 27 min.", "phonopy, phonon spectrum and thermal properties from given force constants (16 atoms): 2 s on 4 vCPUs (AMD EPYC).", "phonopy, phonon density of states from given force constants (16 atoms): 2 s on 4 vCPUs (AMD EPYC).", "phonopy, phonon dispersion from given force constants (16 atoms): 1 s on 4 vCPUs (AMD EPYC).", "Together these used 7.2 vCPU-hours."]}}